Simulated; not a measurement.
{"what": "The passage of one Ni atom through monolayer GaSe with no defect.", "series": ["Metals through monolayer GaSe with no defect (the metal changes)", "Ni through openings in monolayer GaSe (the opening changes)", "Ni through sheets with no defect (the sheet changes)"], "method": "Plane-wave PAW DFT in our DFT code, with a smooth cutoff about 480 eV, Gaussian smearing of 0.01 eV, a dipole correction and a search for lower electronic states at each minimum and top. Structures, and every value that names no other method, are from r²SCAN+rVV10 on Γ alone, at its own lattice constant. The values of HSE06+rVV10, rev-vdW-DF2, RPBE are single points at those structures, and not their own minima or saddles. HSE06's rVV10 has our DFT code's own fitted damping. RPBE has no dispersion. Each value under energies includes the change that r²SCAN+rVV10 gave on a Γ-centred 3×3 k-mesh. The periodic cell is neutral, with one guest, and the sheet free-standing, with no substrate, metal film or field. Energies are static, with no zero-point or thermal terms, and with collinear spin and no spin–orbit coupling.", "search": "The learned potential PET-MAD-S 1.6 proposed the structures: it dropped the atom on up to ten spots of each face (or of one, where they're alike) and put it at 16 random places in the sheet, all within 2.8 Å of the cell's middle, and relaxed 3 ways through, of which 2 had their minima relaxed in DFT. The minima and tops given here were then relaxed in r²SCAN+rVV10, with every atom free and the cell fixed, the tops by a climbing elastic band. The atom was also dropped on any of the usual sites that those lacked in r²SCAN+rVV10 itself. The path is the lowest over all those hops, which may be joined through copies by symmetry. Hops that looked far lower than the highest weren't climbed. No path was tried on which the atom stays behind in place of one of the sheet's, so a lower route may exist. The landings and the path were chosen on the coarser k-mesh. In choosing the deepest minimum, one more within 0.15 eV of the lowest was also compared on the finer one.", "lab_check": "The barriers are unchecked, as we found no measured one for a metal's passage through a known opening. Against related measurements, mostly on supported sheets or bulk crystals, r²SCAN+rVV10 missed two of our marks. Taking a top under the free atom's energy plus 0.3 eV as passable, it gave 4 of 5 reported outcomes (3 of them inferred with DFT's help), but not the only one that was blocked, Au at bilayer silica. For K on graphene it gave a binding 46% (0.46 eV) stronger, and a height just over 7% lower, than those on graphite, against marks of 25% and 7%. It met our marks on 6 bond lengths in graphene's holes (1.2% off on average; 4 are EXAFS fits of N-doped carbon powders) and on adatoms' sites and magnetism (5 of 6 right, but not Co's site).", "known_errors": "The search can miss a lower path or minimum. A second one, with other random starts and twice the effort, moved 5 of 58 random cases' barriers by over 0.1 eV: one down by 0.4 eV (53%), and four up by 8 to 14%. Another learned potential led DFT to a barrier over 0.1 eV lower in 2 of 27 (by 4 to 5%), and to such a deeper minimum in 1 of 28 (by 7% of its binding). Cells about twice as large moved 10 barriers by 0.05 eV on average (1.5% of their mean, but 45% of the smallest), and their binding energies by up to 7%, though the cases that depend most on the k-mesh weren't among them. In 4 cases VASP, on the same structures, differed by up to 0.02 eV in the barrier (at most 8%) and up to 0.13 eV in the binding energy (29% of that one).", "definitions": "A minimum counts if the guest has pulled none of the sheet's atoms from its place, or else only where no other was found. A landing is the lowest such one that an atom dropped from that side relaxed into, which can lie within the sheet, or at which the proposed paths stopped at over 2.9 Å from the middle on that side, if the way from there has the same top. A barrier is the path's top over that landing, so it leaves out the energy to get away again afterwards. The binding energy is the free atom's and the empty sheet's, less that of the deepest minimum that counts, which needn't lie on the path. A height is over the sheet's middle plane, as that lies about the atom. The solid metal is fcc Ni. An atom is out of its place if it has lost over half of its bonds or, except at a landing, if the guest has taken its site. Such exchanges weren't searched for, and can lie much deeper.", "empty_sheet": {"cell": "Ga32Se32", "unstrained_lattice_constant_A": 3.751, "faces_are_alike": true, "widest_straight_channel_radius_to_the_nuclei_A": 2.17, "cell_moment_muB": {"r²SCAN+rVV10": 0.0, "HSE06+rVV10": 0.0, "rev-vdW-DF2": 0.0, "RPBE": 0.0}, "highest_filled_and_lowest_empty_level_from_the_upper_vacuum_eV": {"r²SCAN+rVV10": [-6.15, -3.47], "HSE06+rVV10": [-6.45, -3.37]}}, "free_atom_moment_muB": {"r²SCAN+rVV10": 2.0, "HSE06+rVV10": 2.0, "rev-vdW-DF2": 2.0, "RPBE": 2.0}, "outcome": "A trap lies on the path, out of which the atom has to climb about 1.5 eV in r²SCAN+rVV10, more than the barrier from above.", "energies": {"barrier_from_above_eV": {"r²SCAN+rVV10": 0.66, "HSE06+rVV10": 0.64, "rev-vdW-DF2": 0.59, "RPBE": 0.61}, "binding_energy_eV": {"r²SCAN+rVV10": 3.93, "HSE06+rVV10": 3.13, "rev-vdW-DF2": 4.03, "RPBE": 3.25}, "top_over_the_free_atom_eV": {"r²SCAN+rVV10": -2.42, "HSE06+rVV10": -1.64, "rev-vdW-DF2": -2.69, "RPBE": -1.9}, "top_over_the_deepest_minimum_eV": {"r²SCAN+rVV10": 1.51, "HSE06+rVV10": 1.49, "rev-vdW-DF2": 1.33, "RPBE": 1.35}, "deepest_minimum_over_the_solid_metal_eV": {"r²SCAN+rVV10": 0.92}, "top_over_the_solid_metal_eV": {"r²SCAN+rVV10": 2.43}}, "agreement": {"barrier_from_above": "The 4 functionals span 0.07 eV (11% of r²SCAN+rVV10's value), and agree on the sign.", "binding_energy": "The 4 functionals span 0.90 eV (23% of r²SCAN+rVV10's value), and agree on the sign.", "top_over_the_free_atom": "The 4 functionals span 1.05 eV (43% of r²SCAN+rVV10's value), and agree on the sign."}, "landing_from_above": {"height_A": 2.0, "nearest_neighbours_A": {"Se": [2.34, 2.34, 2.34], "Ga": [2.36, 2.36, 2.37]}, "guest_hirshfeld_moment_muB": 0.0, "guest_bader_charge_e": 0.04, "largest_move_of_a_sheet_atom_A": 0.2, "cell_moment_muB": {"r²SCAN+rVV10": 0.0, "HSE06+rVV10": 0.0, "rev-vdW-DF2": 0.0, "RPBE": 0.0}, "highest_filled_and_lowest_empty_level_from_the_upper_vacuum_eV": {"r²SCAN+rVV10": [-5.68, -3.68], "HSE06+rVV10": [-6.13, -3.55]}}, "deepest_minimum": {"height_A": -0.0, "nearest_neighbours_A": {"Se": [2.43, 2.44], "Ga": [2.52, 2.52, 2.52, 2.52, 2.52, 2.52]}, "guest_hirshfeld_moment_muB": 0.0, "guest_bader_charge_e": -0.11, "largest_move_of_a_sheet_atom_A": 0.06, "cell_moment_muB": {"r²SCAN+rVV10": 0.0, "HSE06+rVV10": 0.0, "rev-vdW-DF2": 0.0, "RPBE": 0.0}, "highest_filled_and_lowest_empty_level_from_the_upper_vacuum_eV": {"r²SCAN+rVV10": [-5.19, -3.48], "HSE06+rVV10": [-5.51, -3.37]}}, "top_of_the_path": {"height_A": 0.88, "nearest_neighbours_A": {"Ga": [2.22, 2.32, 2.43, 2.53], "Se": [2.54, 2.59]}, "guest_hirshfeld_moment_muB": 0.0, "guest_bader_charge_e": -0.04, "largest_move_of_a_sheet_atom_A": 0.42, "cell_moment_muB": {"r²SCAN+rVV10": 0.0, "HSE06+rVV10": 0.0, "rev-vdW-DF2": 0.0, "RPBE": 0.0}, "highest_filled_and_lowest_empty_level_from_the_upper_vacuum_eV": {"r²SCAN+rVV10": [-5.17, -3.9], "HSE06+rVV10": [-5.67, -3.7]}, "energy_of_bending_the_sheet_alone_eV": 0.79}, "path": {"about": "From above to below, in r²SCAN+rVV10, without the finer mesh. Energies count from the landing from above, and the images' include the smearing's entropy.", "steps": [{"minimum_eV": 0.0, "height_A": 2.0, "nearest_neighbours_A": {"Se": [2.34, 2.34, 2.34], "Ga": [2.36, 2.36, 2.37]}}, {"hop": "climbed", "top_eV": 0.66, "images_height_A": [2.0, 1.51, 0.88, 0.46, 0.28, -0.0], "images_eV": [0.0, 0.24, 0.66, 0.13, -0.54, -0.88], "images_cell_moment_muB": [0, 0, 0, 0, 0, 0]}, {"minimum_eV": -0.88, "height_A": -0.0, "nearest_neighbours_A": {"Se": [2.43, 2.44], "Ga": [2.52, 2.52, 2.52, 2.52, 2.52, 2.52]}}, {"hop": "a copy of another by symmetry", "top_eV": 0.66, "images_height_A": [0.0, -0.28, -0.46, -0.88, -1.51, -2.0], "images_eV": [-0.88, -0.54, 0.13, 0.66, 0.24, 0.0], "images_cell_moment_muB": [0, 0, 0, 0, 0, 0]}, {"minimum_eV": 0.0, "height_A": -2.0, "nearest_neighbours_A": {"Se": [2.34, 2.34, 2.34], "Ga": [2.36, 2.36, 2.37]}}]}, "structures": {"about": "Cartesian positions in Å, from r²SCAN+rVV10, of the guest and of 24 of the sheet's atoms about its way.", "cell": [[15.003, 0.0, 0.0], [-7.501, 12.993, 0.0], [0.0, 0.0, 19.0]], "empty": ["Ga 0.00 2.17 1.22", "Ga 0.00 2.17 -1.22", "Se 1.88 1.08 2.37", "Se 1.88 1.08 -2.37", "Se 0.00 4.33 2.37", "Se 0.00 4.33 -2.37", "Ga 1.88 -1.08 1.22", "Ga 1.88 -1.08 -1.22", "Se 3.75 -2.17 2.37", "Se 3.75 -2.17 -2.37", "Ga 3.75 2.17 1.22", "Ga 3.75 2.17 -1.22", "Se -3.75 -2.17 2.37", "Se -3.75 -2.17 -2.37", "Ga -3.75 2.17 1.22", "Ga -3.75 2.17 -1.22", "Se -1.88 1.08 2.37", "Se -1.88 1.08 -2.37", "Ga 0.00 -4.33 1.22", "Ga 0.00 -4.33 -1.22", "Ga -1.88 -1.08 1.22", "Ga -1.88 -1.08 -1.22", "Se 0.00 -2.17 2.37", "Se 0.00 -2.17 -2.37"], "landing_from_above": ["Ni 0.00 -0.01 2.05", "Ga 0.00 2.22 1.25", "Ga 0.00 2.19 -1.19", "Se 1.98 1.15 2.53", "Se 1.86 1.07 -2.35", "Se 0.00 4.35 2.40", "Se 0.00 4.34 -2.40", "Ga 1.92 -1.11 1.24", "Ga 1.90 -1.10 -1.19", "Se 3.77 -2.18 2.41", "Se 3.76 -2.17 -2.40", "Ga 3.76 2.17 1.18", "Ga 3.75 2.16 -1.25", "Se -3.77 -2.18 2.41", "Se -3.76 -2.17 -2.40", "Ga -3.76 2.17 1.18", "Ga -3.75 2.16 -1.25", "Se -1.98 1.15 2.53", "Se -1.86 1.07 -2.35", "Ga 0.00 -4.34 1.18", "Ga 0.00 -4.33 -1.25", "Ga -1.92 -1.11 1.24", "Ga -1.90 -1.10 -1.19", "Se 0.00 -2.30 2.53", "Se 0.00 -2.14 -2.35"], "deepest_minimum": ["Ni 0.00 -2.17 0.00", "Ga 0.00 2.16 1.22", "Ga 0.00 2.16 -1.22", "Se 1.87 1.08 2.39", "Se 1.87 1.08 -2.39", "Se 0.00 4.33 2.37", "Se 0.00 4.33 -2.37", "Ga 1.91 -1.06 1.22", "Ga 1.91 -1.06 -1.22", "Se 3.75 -2.17 2.39", "Se 3.75 -2.17 -2.39", "Ga 3.74 2.16 1.22", "Ga 3.74 2.16 -1.22", "Se -3.75 -2.17 2.39", "Se -3.75 -2.17 -2.39", "Ga -3.74 2.16 1.22", "Ga -3.74 2.16 -1.22", "Se -1.87 1.08 2.39", "Se -1.87 1.08 -2.39", "Ga 0.00 -4.37 1.22", "Ga 0.00 -4.37 -1.22", "Ga -1.91 -1.06 1.22", "Ga -1.91 -1.06 -1.22", "Se 0.00 -2.17 2.43", "Se 0.00 -2.16 -2.43"], "top_of_the_path": ["Ni 0.05 -0.27 0.91", "Ga 0.16 2.15 1.11", "Ga 0.05 2.22 -1.32", "Se 1.99 1.20 2.57", "Se 1.90 1.12 -2.47", "Se 0.01 4.27 2.34", "Se -0.02 4.40 -2.48", "Ga 2.02 -1.07 1.55", "Ga 1.56 -0.87 -1.03", "Se 3.85 -2.22 2.44", "Se 3.57 -2.06 -2.11", "Ga 3.79 2.17 1.23", "Ga 3.73 2.16 -1.21", "Se -3.81 -2.22 2.41", "Se -3.82 -2.18 -2.46", "Ga -3.68 2.13 1.14", "Ga -3.74 2.17 -1.28", "Se -1.79 0.99 2.23", "Se -1.86 1.08 -2.41", "Ga 0.02 -4.31 1.24", "Ga 0.00 -4.29 -1.20", "Ga -2.02 -1.28 1.14", "Ga -1.90 -1.12 -1.29", "Se -0.06 -2.23 2.52", "Se -0.02 -2.17 -2.43"]}, "run_times": ["relaxation with r²SCAN+rVV10 in our DFT code (4 atoms): 10 s on 8 vCPUs (AMD EPYC).", "starting structures, relaxed by the learned potential PET-MAD-S 1.6 (64 atoms): 26 s on 4 vCPUs (AMD EPYC).", "r²SCAN+rVV10 relaxations in our DFT code, with searches for lower electronic states, 11 runs (64 to 65 atoms): 45 to 1,374 s each on 16 vCPUs (AMD EPYC).", "a search for resting places and paths, by the learned potential PET-MAD-S 1.6 (65 atoms): 304 s on 8 vCPUs (AMD EPYC).", "r²SCAN+rVV10 climbing elastic band in our DFT code, with a search for lower electronic states at its top, 2 runs (65 atoms): 419 to 518 s each on 16 vCPUs (AMD EPYC).", "single points in our DFT code, with searches for lower electronic states, by r²SCAN+rVV10, rev-vdW-DF2, RPBE, 6 runs (1 to 65 atoms): 107 to 580 s each on 16 vCPUs (AMD EPYC, Intel Xeon, Intel Xeon 6975P-C).", "HSE06+rVV10 single point in our DFT code, started from r²SCAN+rVV10's, with searches for lower electronic states, 5 runs (1 to 65 atoms): 22 to 39 s each on one H200.", "single points in our DFT code, with searches for lower electronic states, by r²SCAN+rVV10 (64 atoms): 60 s on 16 vCPUs (AMD EPYC).", "r²SCAN+rVV10 relaxation of the solid metal in our DFT code (1 atoms): 8 s on 8 vCPUs (AMD EPYC)."]}